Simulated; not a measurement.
{"step": "SiBr3* → SiBr2* + Br*", "face": "C54-TiSi₂(111)", "about": "Part of a network of reactions for the thermal atomic layer deposition of TiSi2 on itself. The slab was cut from the crystal at rev-vdW-DF2's lattice (a = 4.805, b = 8.267, c = 8.541 Å), and is 6.9 Å thick, with its lowest 42% of atoms held and Si outermost. In rev-vdW-DF2 it had the lowest surface energy of 26 endings of 9 low-index faces that aren't polar, each in its smallest cell, at chemical potentials midway between those of the film's equilibria with its two neighbouring solids. In rev-vdW-DF2's tests of this slab with Cl, CO and an adatom, a finer k-mesh than the energies' moved an energy of adsorption by up to 0.01 eV (1.1%), a wider cell (where the site was the same) by 0.006 eV (0.5%), and more held layers by 0.04 eV (3.5%), where the percentages are of those energies' mean size. The film is taken to be this form of the crystal, though it may grow in another, or be amorphous.", "method": "Plane-wave PAW DFT in our DFT code. rev-vdW-DF2 made the structures and vibrations, from starts that learned potentials proposed, and r²SCAN+rVV10, optB88-vdW and RPBE are single points on those structures. optB88-vdW is close kin to rev-vdW-DF2, so their agreement shows little, and RPBE has no dispersion, so it binds large fragments too weakly. A star marks what is adsorbed. Each fragment is alone in its cell on a clean face, where a film that grows is crowded and rough. Energies are electronic, with no zero-point energy unless they say so. The slab is Ti24Si48, with its lowest 30 atoms held, in a cell of 1.36 nm² by 22.5 Å, with a dipole correction. Its k-mesh is 2×2 shifted for structures and 3×3 for energies, which are extrapolated from a Gaussian smearing of 0.2 eV. Each energy had a search for lower electronic states. rev-vdW-DF2's also tested for a magnet, and the other methods have spin only where it found one. Wavenumbers are with the slab held still, so by the reduced mass the stretch of a bond to one of its atoms is too low, by up to about half where that atom is much the lighter. Reactants and products are each at their lowest found, and apart, from runs that aren't among those timed here. Atoms count as bonded within 1.22 times the sum of their covalent radii plus 0.1 Å, and hollows of different stacking aren't told apart.", "search": "The learned potential PET-MAD began 18 scans and 40 guesses with the bonds half made, and refined the lowest, which it also tried at 24 other places. Another learned potential climbed from 32 copies of the lowest tops. DFT tried 3 of the lowest paths, and a lower one may exist. Moves between sites and conformers are taken to be faster than the step. One calculator jumped between all these structures, which is the likely cause of any warning on its trajectory's energy.", "known_errors": ["Against 15 barriers of small molecules on Ru, Rh, Ir and NiAl, derived from measurements (three are those of functionals that match molecular beams, one of them RPBE), the mean absolute error was 0.41 eV (46% of the mean size) in rev-vdW-DF2, 0.50 (55%) in r²SCAN+rVV10, 0.35 (39%) in optB88-vdW and 0.16 (18%) in RPBE. On average rev-vdW-DF2 put the 7 from the gas 0.56 eV (77%) too low, the 5 splittings on the surface 0.29 eV (31%) too low and the 3 recombinations 0.28 eV (22%) too high. In rev-vdW-DF2, 29 differences between them of over 0.2 eV (0.87 on average) were 58% off, and 86% had the right sign. So rev-vdW-DF2 missed our pass mark (0.2 eV and 25%, with differences under 50% off and 85% right in sign). RPBE met it. Trends between faces are barely tested. No measured case had a halogen, a precursor or a large ligand, or was on Mo or a silicide.", "A random 162 steps were searched again on PET-MAD alone, about three times as hard and from another seed. In rev-vdW-DF2 its top was over 0.1 eV lower (about 14% of a typical barrier) in 24, and that much higher in 11. Only 10 of the lower ones were converged saddles that lead to the products, and those were at most 0.5 eV lower.", "As a test of the program alone, VASP made r²SCAN+rVV10 single points on the same structures for 1099 steps of smaller fragments without spin. Its barriers differed from our DFT code's by a mean 0.004 eV (0.6% of their mean size), and by at most 0.03."], "outcome": "The top is a saddle that was converged on DFT's forces, with a negative curvature along its mode. DFT relaxations from its two sides gave the structures before and after it. Those could stop at 0.05 eV/Å, so either may be a shelf and no true minimum.", "top_above_the_reactants_eV": {"rev-vdW-DF2": 0.12, "r²SCAN+rVV10": 0.13, "optB88-vdW": 0.13, "RPBE": 0.05, "range": "0.08 eV, 74% of their mean size (0.01 eV without RPBE)"}, "reaction_energy_eV": {"rev-vdW-DF2": -0.06, "r²SCAN+rVV10": -0.07, "optB88-vdW": -0.02, "RPBE": -0.09, "range": "0.07 eV, of values near zero (0.05 eV without RPBE)", "signs": "too near zero to tell"}, "rates": {"about": "By transition-state theory, at kT/h over the highest in free energy of the top and the two sides, with no tunnelling, diffusion or count of equivalent paths. Where two fragments meet, a constant is per site, and is to be multiplied by both coverages. The adsorbate's atoms vibrate harmonically on a rigid slab, with imaginary modes and those under 50 cm⁻¹ raised to that, which understates the entropy of what is loosely bound.", "°C": [200, 300, 400], "forward": {"rev-vdW-DF2_zero_point_change_to_the_top_eV": -0.01, "rev-vdW-DF2_prefactor_over_the_top_at_300_°C_per_s": "2.9e+12", "log10_rate_constant_per_s": {"rev-vdW-DF2": [11.2, 11.4, 11.6], "r²SCAN+rVV10": [11.1, 11.4, 11.5], "optB88-vdW": [11.2, 11.4, 11.6], "RPBE": [12.0, 12.1, 12.2], "range": [0.9, 0.7, 0.7], "range_without_RPBE": [0.1, 0.0, 0.1]}}, "backward": {"rev-vdW-DF2_zero_point_change_to_the_top_eV": 0.0, "rev-vdW-DF2_prefactor_over_the_top_at_300_°C_per_s": "1.6e+12", "log10_rate_constant_per_s": {"rev-vdW-DF2": [10.2, 10.6, 10.8], "r²SCAN+rVV10": [10.0, 10.4, 10.7], "optB88-vdW": [10.7, 10.9, 11.1], "RPBE": [10.8, 11.0, 11.2], "range": [0.8, 0.6, 0.5], "range_without_RPBE": [0.7, 0.5, 0.4]}}}, "in_rev-vdW-DF2": {"apart": {"SiBr3*": "Si to 1 Si and 1 Ti", "Br*": "Br to 1 Si and 1 Ti", "SiBr2*": "Si to 2 Si and 1 Ti"}, "along_the_path": {"before": {"eV_against_the_top_on_the_structures_mesh": -0.12, "parting_Si2–Br3_Å": 2.35, "bonded": "Si to 1 Si and 1 Ti"}, "top": {"eV_against_the_top_on_the_structures_mesh": 0.0, "parting_Si2–Br3_Å": 3.05, "bonded": "Si to 1 Si and 1 Ti; Br to 1 Si"}, "after": {"eV_against_the_top_on_the_structures_mesh": -0.09, "parting_Si2–Br3_Å": 4.28, "bonded": "Si to 1 Si and 1 Ti; Br to 1 Si and 1 Ti"}}, "at_the_top": {"bonds_to_the_slab_Å": {"Si2–Ti(s)": [2.49], "Si2–Si(s)": [2.59], "Br3–Si(s)": [2.38]}, "own_bonds_Å": {"Br1–Si2": 2.27, "Si2–Br4": 2.26}, "bader_charge_e": -0.74, "bader_charges_e": {"Br1": -0.62, "Si2": 1.09, "Br3": -0.58, "Br4": -0.62}, "work_function_eV": {"clean": 4.68, "with_it": 5.1}, "d_band_centre_of_the_bonded_atoms_when_clean_eV": 1.13, "largest_move_of_a_slab_atom_Å": 0.24, "wavenumbers_cm-1": "34i 23 30 41 62 77 82 134 147 185 384 410", "structure_Å": "Br1 0.00 0.00 2.82; Si2 1.55 -0.98 1.48; Br3 3.53 1.14 2.44; Br4 2.42 -2.61 2.78; Ti(s) 1.65 -0.64 -0.98; Si(s) -0.02 -2.40 -0.02; Si(s) 2.97 1.37 0.14"}}, "run_times": ["a search for a fragment's poses with the learned potential PET-MAD (76 atoms): 343 s on 16 vCPUs (AMD EPYC).", "a search for a step's saddles with the learned potential PET-MAD (76 atoms): 357 s on 16 vCPUs (AMD EPYC).", "rev-vdW-DF2 search for a saddle and its ends in our DFT code, with the learned potential PET-MAD choosing the steps, 2 runs (76 atoms): 334 to 473 s each on 16 vCPUs (AMD EPYC).", "rev-vdW-DF2 relaxation of a slab in our DFT code (72 atoms): 25 s on 16 vCPUs (AMD EPYC).", "rev-vdW-DF2 single point on a slab in our DFT code, with a search for lower electronic states, 3 runs (72 to 76 atoms): 15 to 238 s each on 16 vCPUs (AMD EPYC).", "r²SCAN+rVV10 single point on a slab in our DFT code, with a search for lower electronic states, 2 runs (72 to 76 atoms): 68 to 129 s each on 16 vCPUs (AMD EPYC).", "optB88-vdW single point on a slab in our DFT code, with a search for lower electronic states, 2 runs (72 to 76 atoms): 23 to 55 s each on 16 vCPUs (AMD EPYC).", "RPBE single point on a slab in our DFT code, with a search for lower electronic states, 2 runs (72 to 76 atoms): 31 to 34 s each on 16 vCPUs (AMD EPYC).", "searches for saddles and their ends with a learned potential, and not DFT (76 atoms): 18 s on one shared H100.", "rev-vdW-DF2 force constants of an adsorbate by finite differences in our DFT code (76 atoms): 275 s on 16 vCPUs (AMD EPYC)."]}